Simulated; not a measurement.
{"formula": "Ag3InF7", "space_group": "Cm", "property": "electronic permittivity and Born charges", "method": {"name": "HSE06 perturbation theory, with the ions held, on the structure from r²SCAN, in its magnetic order", "program": "dft", "known_error": "In our tests of HSE06 on 15 magnetic insulators, beside four in which it gave no value or didn't finish, the electronic permittivity was typically 6% from the measured one, and no crystal's mean error was much over 10%, except in two compounds of Eu, whose values were 20 and 51% too high, but no tested crystal had a moment on a 4d or 5d metal."}, "notes": ["HSE06, or a U, can also open a gap in a crystal that is really a metal, and an insulator's response then doesn't apply to it.", "The indices and the reflectance, at normal incidence, hold well below the gap and above the vibrations, and the polarisability is by Clausius and Mossotti's relation. A single permittivity is a mean over directions, and the single index and the reflectance follow from the mean electronic permittivity. The principal indices are listed lowest first, and the birefringence is their spread.", "Tensors have x along a and y in the plane of a and b, and a Born tensor is that of the atom at its site's listed position, with a row for each direction of the field. An element's sites are numbered in the structure's order.", "The remaining notes are on the crystal's structure and ground state.", "Without a U, r²SCAN can turn an insulating oxide or halide with moments into a metal.", "r²SCAN can give a metal moments that are too large, or that the real one lacks, and can choose the wrong order."], "caution": "Some of these results are doubtful; see the notes after them.", "structure": {"cell": {"a": 7.935, "b": 7.602, "c": 6.657, "beta": 128.29}, "sites": [["Ag", "2a", 0, 0, 0], ["Ag", "4b", 0.0247, 0.2443, 0.5228], ["In", "2a", 0.5081, 0, 0.0496], ["F", "2a", 0.1606, 0, 0.7946], ["F", "2a", 0.4151, 0, 0.315], ["F", "2a", 0.8271, 0, 0.1811], ["F", "4b", 0.1203, 0.2656, 0.2679], ["F", "4b", 0.4384, 0.1955, 0.7798]], "relaxed_in": "r²SCAN", "starting_structure": "a calculated one from the Alexandria database"}, "values": {"electronic_permittivity": 6.19, "refractive_index": 2.49, "principal_refractive_indices": [1.721, 2.021, 3.396], "birefringence": 1.676, "reflectance_below_the_gap": 0.182, "electronic_polarisability_Å3_per_formula_unit": 23.8, "electronic_permittivity_tensor": [[3.62, 0, -0.55], [0, 11.5, 0], [-0.55, 0, 3.42]], "born_charges_e": [{"site": "Ag1", "mean": 1.56, "tensor": [[1.43, 0, -0.3], [0, 2.04, 0], [-0.22, 0, 1.22]]}, {"site": "Ag2", "mean": 1.23, "tensor": [[1.92, 0.04, -0.23], [0.24, -0.13, 0.36], [-0.34, -0.32, 1.9]]}, {"site": "In", "mean": 2.69, "tensor": [[3.21, 0, -0.28], [0, 1.07, 0], [-0.07, 0, 3.77]]}, {"site": "F1", "mean": -2.49, "tensor": [[-1.0, 0, -0.12], [0, -5.19, 0], [-0.32, 0, -1.28]]}, {"site": "F2", "mean": 0.99, "tensor": [[-0.9, 0, 0.03], [0, 5.16, 0], [0.11, 0, -1.27]]}, {"site": "F3", "mean": -1.52, "tensor": [[-1.62, 0, -0.02], [0, -1.78, 0], [0.05, 0, -1.15]]}, {"site": "F4", "mean": -0.96, "tensor": [[-1.28, -0.21, 0.37], [2.51, -0.32, -1.12], [0.25, 0.19, -1.29]]}, {"site": "F5", "mean": -0.89, "tensor": [[-1.2, -0.18, 0.22], [2.87, -0.2, -1.22], [0.31, 0.34, -1.27]]}]}, "ground_state": {"method": "r²SCAN", "program": "dft", "energy_above_hull_meV_per_atom": 37, "magnetic_order": "ferromagnetic", "kind_of_order_is_decided_in_this_method": false}, "notes_on_the_results": {"notes": ["The crystal has no gap in r²SCAN, and a separate run found one of 0.47 eV in HSE06.", "Where the gap without exact exchange is narrow or closed, as it is here, HSE06's electronic permittivity can be far off.", "In HSE06, a Born charge on F is over +5 e in one direction, as in very few of our runs. So the electrons may be near an instability, and these values far off.", "The structure's stability wasn't tested in HSE06. In PBEsol+U a vibration at Γ is imaginary, at 209i cm⁻¹.", "The remaining notes are on the crystal's structure and ground state.", "The magnetic order is undecided, since the lowest states are too close to rank with confidence.", "The ground state's Fermi level lies about 0.3 eV below a gap of about 1.4 eV, with 1 hole between them for every 11 atoms."]}, "run_times": {"this_property": ["HSE06 single point (11 atoms, 60 k-points, spin-polarised): 47 s on 16 vCPUs (AMD EPYC).", "HSE06 DFPT permittivity and Born charges with their ground state (11 atoms, 60 k-points, further k-points of its own for the field's response, spin-polarised): 8.1 min on 32 vCPUs (AMD EPYC).", "Together these used 4.5 vCPU-hours."]}}